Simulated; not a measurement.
{"material": "ZnO with Mg on 50% of the cation sites, as a (0001) film at -1% biaxial strain", "series": ["ZnO with n Mg on cation sites, in a cell of 48 formula units, as a film at -1% strain: the number n changes", "ZnO with 24 Mg on cation sites, in a cell of 48 formula units, as a film: the strain changes"], "method": "Plane-wave PAW DFT in our DFT code, with static nuclei, in a neutral periodic cell of 48 formula units, Zn24Mg24O48. Structures were searched with the learned potential PET-MAD, which also proposed the steps, and relaxed on r²SCAN+rVV10's forces at the k-point (¼, ¼, ¼). Values in r²SCAN, PBEsol and LDA are each relaxed again in that functional, on its own lattice, and HSE06's are single points on the r²SCAN+rVV10 structures. Energies, gaps and charges are taken on four k-points that include Γ, after a search for lower electronic states, which also tries spin in the main method, and in the others if the gap is narrow. A gap is between the last filled and the first empty level there, a defect's included. The smooth cutoff is centred at 570 eV, or 510 eV in HSE06. The film is a bulk cell with no surfaces, whose plane is held at this strain from the same composition's stress-free wurtzite phase (positive is tensile). Its height is free. The cations are in one fixed quasi-random arrangement. Coordinations are Hoppe's effective ones, with their weighted bond lengths. The layered structure is the wurtzite's own cell, relaxed with each column's mean buckling held at zero, so it needn't be a minimum. Two cells' levels are lined up by the mean electrostatic potential at their O atoms. There is no vibrational, surface or interface energy.", "known_errors": ["The checks against measurements give mean differences, for r²SCAN+rVV10 unless another method is named. Our marks were set beforehand. A value's is in brackets, and changes between compositions or stresses have to be within 50% of their size, with 80% going the right way.", "The lattice constant a, against AlScN and GaScN films: 0.8% off on 13 values (mark 1%); the changes are 31% off; 9 of 9 go the right way. This met our marks.", "The ratio c/a, against AlScN, AlBN, GaScN and ZnMgO films: 0.9% off on 20 values (mark 1.5%); the changes are 33% off; 12 of 12 go the right way. This met our marks.", "The HSE06 gap, against AlScN, AlBN, AlYN and ZnMgO films: 12% off on 13 values (mark 10%); the changes are 39% off; 7 of 8 go the right way. This missed our marks.", "The dopant's share past which rock salt is lower than wurtzite, against where it first appears in films: 33% off on 4 values (mark 25%). This missed our marks. It's 49% against 35 to 40% in AlScN, 37% against 58% in ZnMgO, and 19% against 30% in AlCrN.", "Other dopants weren't checked, nor the effects of vacancies or strain.", "VASP's r²SCAN+rVV10 differs by 1% on 7 energies (of 339 meV per formula unit on average).", "In undoped crystals, on 33 energies (of 350 meV per formula unit on average), the differences from the RPA are 3% for r²SCAN+rVV10, 5% for r²SCAN, 9% for PBEsol, 6% for LDA and 4% for HSE06.", "A doped cell's stress-free phases are searched twice, the second time harder. So a lower form may remain.", "Another quasi-random arrangement of the dopants changed 36 energies between phases by 5% on average, and 27 meV per formula unit at most."], "doubts": ["Some of these results are doubtful; see the notes after them."], "energy_over_the_wurtzite_phase_meV_per_formula_unit": {"layered hexagonal (held flat)": {"r²SCAN+rVV10": 233.6, "r²SCAN": 237.9, "PBEsol": 228.5, "HSE06": 267.7, "methods_agree_on_the_sign": "yes among these, but there is no value in LDA"}}, "lowest_of_these": {"r²SCAN+rVV10": "wurtzite", "r²SCAN": "wurtzite", "PBEsol": "wurtzite", "LDA": "wurtzite", "HSE06": "wurtzite"}, "changes": {"from": "ZnO with Mg on 50% of the cation sites, as a (0001) film at 0% biaxial strain", "the layered hexagonal (held flat) phase's energy over the wurtzite phase's, in meV per formula unit": {"r²SCAN+rVV10": 62.8, "r²SCAN": 60.6, "PBEsol": 57.7, "HSE06": 61.0, "methods_agree_on_the_sign": "yes among these, but there is no value in LDA"}, "the wurtzite phase's gap, in eV": {"r²SCAN+rVV10": 0.0, "r²SCAN": -0.01, "PBEsol": -0.01, "LDA": 0.0, "HSE06": 0.01, "methods_agree_on_the_sign": "too close to tell"}, "the wurtzite phase's last filled and first empty levels, in eV": {"HSE06": [0.03, 0.04]}}, "phases": {"wurtzite": {"search": "PET-MAD relaxed 17 starts, of which 17 kept this phase, and r²SCAN+rVV10 refined 1.", "r²SCAN+rVV10": {"a_A": 3.215, "c_A": 5.191, "c_over_a": 1.615, "mean_u": 0.3799, "least_and_most_buckling_of_a_column_A": [0.62, 0.63], "volume_per_cation_site_A3": 23.23, "by_element": {"Zn": {"coordination": 4.0, "bond_A": 1.967, "bader_charge_e": 1.27}, "Mg": {"coordination": 4.0, "bond_A": 1.956, "bader_charge_e": 1.73}, "O": {"coordination": 4.0, "bond_A": 1.961, "bader_charge_e": -1.5}}, "mean_stress_in_the_plane_GPa": -2.1}, "r²SCAN": {"a_A": 3.222, "c_A": 5.206}, "PBEsol": {"a_A": 3.222, "c_A": 5.211}, "LDA": {"a_A": 3.183, "c_A": 5.15}, "gap_eV": {"r²SCAN+rVV10": 2.44, "r²SCAN": 2.47, "PBEsol": 1.85, "LDA": 1.98, "HSE06": 3.72}}, "layered hexagonal (held flat)": {"r²SCAN+rVV10": {"a_A": 3.215, "c_A": 4.65, "c_over_a": 1.446, "mean_u": 0.5, "least_and_most_buckling_of_a_column_A": [0.0, 0.0], "volume_per_cation_site_A3": 20.81, "by_element": {"Zn": {"coordination": 3.2, "bond_A": 1.87, "bader_charge_e": 1.29}, "Mg": {"coordination": 3.7, "bond_A": 1.896, "bader_charge_e": 1.73}, "O": {"coordination": 3.4, "bond_A": 1.882, "bader_charge_e": -1.51}}, "mean_stress_in_the_plane_GPa": -27.6}, "r²SCAN": {"a_A": 3.222, "c_A": 4.688}, "PBEsol": {"a_A": 3.222, "c_A": 4.709}, "gap_eV": {"r²SCAN+rVV10": 2.86, "r²SCAN": 2.87, "PBEsol": 2.25, "HSE06": 4.17}, "last_filled_and_first_empty_levels'_shifts_from_the_wurtzite_phase_eV": {"HSE06": [0.14, 0.59]}}}, "r²SCAN+rVV10_structure_of_the_wurtzite_phase": {"cell_A": [[9.644, 0.0, 0.0], [0.0, 11.136, 0.0], [0.0, 0.0, 10.381]], "fractional_positions": {"Zn": "0.9990 0.9978 0.9995; 0.1688 0.2493 0.9998; 0.0013 0.0007 0.5004; 0.1646 0.2516 0.4998; 0.9999 0.1674 0.7503; 0.1687 0.4163 0.7515; 0.0002 0.6652 0.2485; 0.9994 0.4983 0.5004; 0.0011 0.6669 0.7507; 0.3337 0.1677 0.2510; 0.4995 0.4165 0.2508; 0.5017 0.2506 0.5015; 0.5006 0.9166 0.2500; 0.4979 0.9172 0.7518; 0.8321 0.2494 0.0011; 0.6652 0.0003 0.5008; 0.8334 0.2493 0.5002; 0.6661 0.1673 0.7513; 0.8332 0.4169 0.7508; 0.6648 0.4998 0.0000; 0.8326 0.9153 0.2505; 0.6694 0.5006 0.4996; 0.8330 0.7475 0.5004; 0.6674 0.6673 0.7517", "Mg": "0.9991 0.1656 0.2469; 0.1670 0.4164 0.2485; 0.9998 0.4990 0.9980; 0.1662 0.7497 0.0003; 0.1649 0.9160 0.2509; 0.1652 0.7495 0.5003; 0.1660 0.9173 0.7502; 0.3324 0.0019 0.0008; 0.4997 0.2520 0.9991; 0.3336 0.0010 0.4995; 0.3336 0.1665 0.7488; 0.5020 0.4177 0.7487; 0.3354 0.5006 0.0004; 0.4989 0.7507 0.9993; 0.3338 0.6669 0.2521; 0.3324 0.5000 0.5007; 0.5015 0.7500 0.5011; 0.3321 0.6663 0.7514; 0.6682 0.9992 0.9984; 0.6657 0.1659 0.2496; 0.8328 0.4165 0.2478; 0.8355 0.7499 0.9979; 0.6672 0.6675 0.2488; 0.8332 0.9181 0.7477", "O": "0.9997 0.9991 0.1900; 0.1657 0.2498 0.1903; 0.9998 0.1665 0.4367; 0.1673 0.4176 0.4377; 0.0001 0.0003 0.6904; 0.1671 0.2500 0.6899; 0.0000 0.1663 0.9410; 0.1681 0.4174 0.9421; 0.9999 0.4980 0.1874; 0.1681 0.7500 0.1902; 0.0002 0.6656 0.4395; 0.1679 0.9160 0.4402; 0.0011 0.4995 0.6909; 0.1676 0.7511 0.6899; 0.0010 0.6657 0.9410; 0.1681 0.9161 0.9399; 0.3315 0.9999 0.1906; 0.5005 0.2499 0.1883; 0.3334 0.1676 0.4417; 0.4999 0.4176 0.4417; 0.3315 0.0006 0.6891; 0.4996 0.2511 0.6918; 0.3352 0.1668 0.9379; 0.4992 0.4170 0.9376; 0.3328 0.5010 0.1901; 0.4998 0.7491 0.1894; 0.3335 0.6671 0.4420; 0.4989 0.9161 0.4408; 0.3351 0.5006 0.6900; 0.4990 0.7495 0.6909; 0.3329 0.6668 0.9408; 0.4991 0.9177 0.9423; 0.6669 0.0002 0.1880; 0.8323 0.2495 0.1914; 0.6665 0.1663 0.4384; 0.8337 0.4157 0.4372; 0.6658 0.0003 0.6912; 0.8330 0.2502 0.6898; 0.6651 0.1661 0.9418; 0.8329 0.4164 0.9408; 0.6667 0.5007 0.1906; 0.8334 0.7493 0.1873; 0.6659 0.6671 0.4378; 0.8331 0.9161 0.4414; 0.6677 0.5010 0.6896; 0.8340 0.7509 0.6909; 0.6667 0.6680 0.9423; 0.8325 0.9154 0.9367"}}, "notes_on_the_results": {"doubts": ["In LDA, the layered phase distorted past our own limit of 0.40 Å rms. It ended 0.83 Å rms from that lattice's sites."]}, "run_times": ["one phase's search with PET-MAD, and its r²SCAN+rVV10 relaxations in our DFT code (96 atoms): 93 s on 4 vCPUs (AMD EPYC).", "one phase's search with PET-MAD, and its r²SCAN+rVV10 relaxations in our DFT code (96 atoms): 87 s on 8 vCPUs (AMD EPYC).", "one phase's r²SCAN+rVV10 relaxations in our DFT code as a clamped film, with starts and steps from PET-MAD (96 atoms): 123 s on 8 vCPUs (AMD EPYC).", "one route's r²SCAN+rVV10 relaxations and elastic bands in our DFT code, with starts and steps from PET-MAD (96 atoms): 657 s on 8 vCPUs (Intel Xeon).", "r²SCAN+rVV10 single points in our DFT code, with a search for lower electronic states and Bader charges (96 atoms): 165 s on 16 vCPUs (AMD EPYC).", "the phases, bands and saddle relaxed again in r²SCAN, in our DFT code, with steps from PET-MAD (96 atoms): 390 s on 8 vCPUs (AMD EPYC).", "r²SCAN single points in our DFT code, with a search for lower electronic states (96 atoms): 63 s on 16 vCPUs (Intel Xeon).", "the phases, bands and saddle relaxed again in PBEsol, in our DFT code, with steps from PET-MAD (96 atoms): 294 s on 8 vCPUs (AMD EPYC).", "PBEsol single points in our DFT code, with a search for lower electronic states (96 atoms): 111 s on 16 vCPUs (Intel Xeon).", "the phases, bands and saddle relaxed again in LDA, in our DFT code, with steps from PET-MAD (96 atoms): 458 s on 8 vCPUs (AMD EPYC).", "LDA single points in our DFT code, with a search for lower electronic states (96 atoms): 112 s on 16 vCPUs (Intel Xeon).", "HSE06 single points in our DFT code, with a search for lower electronic states (96 atoms): 28 s on one H100."]}